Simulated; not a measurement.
{"material": "amorphous SiO₂/largely crystalline HfO₂ with an oxide layer of La", "family": "dipole layers between amorphous silica and largely crystalline hafnia", "design": {"dopant": "La", "codopant": null, "share": 50}, "added_cations_1e14_per_cm2": {"La": 7.26}, "method": "Learned potentials made this structure. NEP89 quenched the two films, and PET-MAD relaxed them, and then, with every mass set to 25 u, melted the middle of the stack at 5000 K, held it at 3200 K for 4.5 ps, cooled it to 1400 K in 9 ps and then to 100 K, and relaxed it. r²SCAN at 500 eV (PAW, Γ point, dipole correction) then relaxed it for up to 12 steps, towards 0.12 eV/Å. Atoms tagged 0 stayed where the potentials put them, and those tagged 2 moved as one body. The undoped stacks' and crystalline oxides' values were calculated beforehand in the DFT code, with the same PAW files. A threshold shift is the vacuum step of a blank, which is the same stack with a layer of HfO₂, less this stack's.", "check_against_measurements": "This method missed its check: for six elements, differences between mean shifts were 0.32 V off, where 0.25 was allowed and predicting no change gives 0.44. That supports a large change's direction, and not its size. The other quantities are unchecked.", "limits": "There is no silicon channel, gate metal or fixed charge, and the layer was put at the interface by hand. The potentials have no explicit long-range electrostatics. PET-MAD's energies favour large dipoles more than r²SCAN's do, so it probably exaggerates differences between layers. The slab's free faces can set its gap. The melt's height is fixed by an assumed volume for each oxide, which the added thickness mostly repeats.", "note": "This is one small glass. Its step scatters from glass to glass by 0.6 to 1.2 V, depending on the layer, so only the mean of many is a prediction. A state's shares are as the DFT code divides it among the atoms, and another division would give other shares.", "zero_of_the_shifts": "The blank only adds HfO₂ to HfO₂, which should shift nothing, yet its vacuum step lies 0.26 ± 0.05 V from that of the stack with no layer, for an unknown cause. So the zero of these shifts is unsure by about that much, and those from the blank were mostly more negative than the measured ones.", "threshold_shift_of_all_cells_V": {"mean": -0.573, "standard_error": 0.06, "cells": 127, "mean_from_the_stack_with_no_layer": -0.309}, "r2SCAN": {"vacuum_step_hafnia_less_silica_eV": -1.6, "slab_gap_eV": 4.392, "highest_filled_state_shares": {"O": 0.92, "Si": 0.01, "Hf": 0.01, "La": 0.06}, "lowest_empty_state_shares": {"O": 0.4, "Si": 0.0, "Hf": 0.6, "La": 0.0}, "threshold_shift_V": 0.007, "largest_force_left_eV_per_angstrom": 0.075, "dopants": {"La": {"effective_coordination_number": 5.61, "oxygen_bond_angstrom": 2.467, "share_of_its_oxygens_on_Si": 0.64, "share_of_its_oxygens_on_Hf": 0.45}}, "Si_O_Si_bridges": 39, "oxygens_on_one_Si": 18, "O_O_bonds": 0}, "structure_from_the_learned_potentials": {"cell_angstrom": [10.5, 10.5, 29.0], "elements": "O O O Si O Si O Si O O O Si Si O Si O Si O O Si O O O Si Si O O O Si Si O Si O Si O Si O Si O Si O O Si O Si O O O O Si O O O O O O O O O O Si O Si O Si O O O O O Si O O O O O Hf O Hf Hf Hf Hf O O O O Hf O O Hf O O Hf O O Hf O O Hf O O O Hf O O O O Hf O Hf Hf O O O Hf O Hf O Hf O Hf O O Hf O O O O O O O O O O Hf Hf O Hf O Hf O O Hf O O La La La La O O O O O O La La La O O La O O O", "tags": "00010110010111000001011011011100011010101001101101001010110000110101000111112111221121212222221222112111212122122211121211122221211211212212211211111111111111111111", "positions_angstrom": [[5.747, 2.725, 7.47], [1.735, 3.892, 5.501], [0.318, 4.396, 7.648], [6.197, 3.077, 9.028], [6.294, 5.914, 7.33], [3.482, 3.798, 10.513], [2.907, 10.427, 12.451], [0.259, 4.372, 6.02], [9.318, 0.576, 5.239], [8.677, 5.994, 12.017], [5.131, 6.697, 5.234], [4.644, 5.02, 12.987], [0.819, 4.888, 9.133], [9.839, 1.187, 14.88], [8.843, 1.992, 5.9], [10.344, 5.91, 5.617], [7.461, 5.685, 8.432], [9.013, 8.357, 5.879], [1.593, 8.544, 7.603], [6.915, 8.134, 10.342], [6.5, 4.325, 5.279], [5.512, 8.847, 9.738], [2.178, 1.906, 13.899], [5.953, 2.95, 5.881], [1.428, 8.053, 9.132], [6.493, 8.066, 11.904], [3.918, 0.04, 8.466], [10.185, 4.616, 10.261], [9.722, 4.799, 11.832], [4.214, 8.956, 8.774], [9.634, 3.344, 5.41], [9.035, 6.769, 6.081], [1.346, 0.962, 8.272], [8.533, 1.62, 15.808], [3.163, 2.432, 11.346], [6.416, 5.857, 5.7], [0.355, 8.823, 10.022], [2.049, 9.017, 6.121], [6.65, 2.075, 10.185], [10.226, 0.905, 8.303], [7.082, 6.662, 9.677], [4.352, 7.884, 7.573], [3.193, 3.701, 6.229], [1.175, 6.476, 9.115], [0.988, 6.616, 13.478], [0.735, 9.336, 5.263], [2.966, 8.392, 9.74], [3.776, 4.999, 11.595], [9.304, 1.963, 7.469], [3.266, 1.506, 12.717], [8.743, 6.346, 7.654], [9.842, 10.011, 7.576], [2.186, 4.149, 9.604], [4.4, 3.028, 5.316], [8.204, 9.063, 10.107], [3.531, 5.275, 6.71], [4.808, 3.78, 9.585], [3.859, 4.348, 14.209], [7.236, 1.981, 5.565], [2.794, 10.474, 6.228], [9.833, 9.723, 5.976], [7.792, 6.409, 5.126], [9.613, 9.758, 10.582], [9.224, 3.448, 12.571], [3.943, 6.858, 6.336], [9.747, 0.722, 9.836], [7.516, 4.09, 8.749], [7.15, 1.724, 14.942], [2.828, 7.73, 5.523], [3.059, 2.506, 7.351], [2.815, 0.906, 7.581], [4.786, 1.662, 13.284], [2.263, 7.73, 20.18], [6.036, 5.945, 19.241], [9.353, 8.206, 20.233], [9.098, 3.078, 16.332], [0.549, 5.675, 23.444], [3.674, 5.315, 18.734], [9.485, 4.151, 18.145], [0.539, 1.379, 19.65], [2.3, 8.339, 22.339], [7.548, 5.676, 23.444], [0.519, 2.729, 18.186], [9.385, 2.882, 20.178], [7.549, 6.928, 21.86], [9.162, 0.408, 19.62], [9.298, 8.339, 22.342], [7.6, 8.502, 18.238], [7.546, 4.204, 22.056], [5.795, 3.088, 22.346], [0.547, 9.454, 22.056], [9.297, 4.528, 23.871], [7.55, 0.423, 23.45], [7.546, 1.677, 21.868], [3.915, 8.145, 17.931], [0.548, 0.422, 23.45], [5.803, 9.776, 23.871], [2.298, 4.526, 23.873], [2.306, 3.824, 18.394], [2.302, 2.727, 20.178], [7.551, 9.457, 22.053], [5.943, 0.556, 19.188], [7.539, 7.214, 19.739], [0.627, 0.093, 17.968], [5.793, 1.72, 23.822], [5.398, 4.496, 16.556], [2.296, 6.968, 23.811], [0.384, 6.868, 19.758], [5.798, 6.971, 23.814], [4.047, 5.675, 23.442], [0.2, 7.281, 16.104], [4.045, 4.202, 22.054], [9.296, 9.774, 23.874], [9.3, 1.718, 23.822], [4.188, 1.38, 19.773], [8.214, 0.573, 17.073], [2.426, 9.6, 17.592], [2.295, 1.716, 23.824], [9.367, 9.534, 17.977], [5.795, 4.53, 23.868], [5.64, 4.164, 18.484], [5.765, 2.915, 20.271], [5.734, 8.209, 20.276], [2.296, 3.085, 22.349], [0.548, 6.927, 21.858], [4.048, 6.928, 21.858], [2.3, 9.773, 23.869], [5.844, 7.802, 15.555], [9.3, 6.969, 23.816], [0.883, 5.126, 18.979], [2.612, 0.201, 19.465], [0.548, 1.675, 21.867], [2.357, 3.683, 16.408], [1.745, 8.738, 15.862], [9.296, 3.087, 22.348], [4.142, 7.092, 19.654], [4.045, 1.676, 21.866], [5.801, 8.339, 22.339], [9.371, 8.757, 16.11], [4.05, 0.423, 23.449], [4.053, 9.455, 22.055], [7.512, 3.321, 18.404], [7.592, 1.723, 19.714], [0.548, 4.202, 22.056], [4.736, 6.605, 13.432], [0.656, 10.033, 13.91], [4.072, 6.311, 15.834], [4.337, 2.494, 15.561], [3.95, 8.413, 12.073], [9.702, 9.967, 12.156], [3.793, 0.21, 16.733], [0.608, 5.211, 12.711], [6.196, 4.535, 12.882], [10.15, 7.388, 14.042], [4.14, 2.686, 18.223], [5.97, 9.565, 16.943], [0.584, 3.522, 14.887], [7.123, 2.351, 12.481], [1.898, 7.684, 12.707], [1.638, 6.111, 14.908], [7.332, 6.777, 13.599], [9.997, 5.459, 16.626], [0.444, 7.96, 18.074], [8.947, 5.817, 19.275]]}, "structure_after_r2SCAN": {"cell_angstrom": [10.5, 10.5, 29.0], "elements": "O O O Si O Si O Si O O O Si Si O Si O Si O O Si O O O Si Si O O O Si Si O Si O Si O Si O Si O Si O O Si O Si O O O O Si O O O O O O O O O O Si O Si O Si O O O O O Si O O O O O Hf O Hf Hf Hf Hf O O O O Hf O O Hf O O Hf O O Hf O O Hf O O O Hf O O O O Hf O Hf Hf O O O Hf O Hf O Hf O Hf O O Hf O O O O O O O O O O Hf Hf O Hf O Hf O O Hf O O La La La La O O O O O O La La La O O La O O O", "tags": "00010110010111000001011011011100011010101001101101001010110000110101000111112111221121212222221222112111212122122211121211122221211211212212211211111111111111111111", "positions_angstrom": [[5.747, 2.725, 7.47], [1.735, 3.892, 5.501], [0.318, 4.396, 7.648], [6.227, 3.062, 9.003], [6.294, 5.914, 7.33], [3.517, 3.815, 10.409], [2.897, 10.434, 12.261], [0.259, 4.372, 6.02], [9.318, 0.576, 5.239], [8.81, 5.995, 11.896], [5.131, 6.697, 5.234], [4.783, 5.006, 12.761], [0.852, 4.89, 9.098], [9.92, 1.238, 14.633], [8.843, 1.992, 5.9], [10.344, 5.91, 5.617], [7.461, 5.685, 8.432], [9.013, 8.357, 5.879], [1.593, 8.544, 7.603], [6.956, 8.164, 10.267], [6.5, 4.325, 5.279], [5.528, 8.853, 9.702], [2.343, 1.912, 13.777], [5.953, 2.95, 5.881], [1.449, 8.056, 9.14], [6.631, 8.186, 11.842], [3.918, 0.04, 8.466], [10.22, 4.516, 10.18], [9.807, 4.768, 11.737], [4.215, 8.96, 8.757], [9.634, 3.344, 5.41], [9.035, 6.769, 6.081], [1.346, 0.962, 8.272], [8.694, 1.7, 15.619], [3.188, 2.441, 11.217], [6.416, 5.857, 5.7], [0.374, 8.854, 10.005], [2.049, 9.017, 6.121], [6.689, 2.009, 10.102], [10.226, 0.905, 8.303], [7.069, 6.66, 9.672], [4.352, 7.884, 7.573], [3.193, 3.701, 6.229], [1.155, 6.487, 9.129], [1.183, 6.607, 13.2], [0.735, 9.336, 5.263], [2.987, 8.393, 9.722], [3.823, 5.036, 11.445], [9.304, 1.963, 7.469], [3.344, 1.476, 12.543], [8.743, 6.346, 7.654], [9.842, 10.011, 7.576], [2.243, 4.174, 9.492], [4.4, 3.028, 5.316], [8.23, 9.064, 9.904], [3.531, 5.275, 6.71], [4.861, 3.778, 9.53], [3.995, 4.35, 13.982], [7.236, 1.981, 5.565], [2.794, 10.474, 6.228], [9.833, 9.723, 5.976], [7.792, 6.409, 5.126], [9.592, 9.747, 10.506], [9.334, 3.438, 12.518], [3.943, 6.858, 6.336], [9.751, 0.74, 9.831], [7.516, 4.09, 8.749], [7.22, 1.664, 14.894], [2.828, 7.73, 5.523], [3.059, 2.506, 7.351], [2.815, 0.906, 7.581], [4.899, 1.551, 13.043], [2.58, 7.803, 19.796], [6.334, 5.992, 18.922], [9.657, 8.296, 19.826], [9.277, 3.182, 16.024], [0.87, 5.73, 23.048], [3.989, 5.424, 18.287], [9.774, 4.214, 17.833], [0.884, 1.448, 19.266], [2.621, 8.394, 21.944], [7.869, 5.731, 23.048], [0.83, 2.795, 17.787], [9.704, 2.952, 19.783], [7.871, 6.983, 21.465], [9.534, 0.462, 19.347], [9.62, 8.394, 21.947], [7.936, 8.509, 17.804], [7.868, 4.259, 21.661], [6.117, 3.143, 21.951], [0.869, 9.509, 21.661], [9.618, 4.583, 23.476], [7.871, 0.478, 23.054], [7.868, 1.732, 21.473], [4.243, 8.217, 17.58], [0.87, 0.478, 23.055], [6.124, 9.831, 23.476], [2.62, 4.581, 23.478], [2.612, 3.911, 18.054], [2.619, 2.782, 19.809], [7.872, 9.512, 21.657], [6.251, 0.595, 18.826], [7.842, 7.274, 19.343], [0.95, 0.158, 17.602], [6.114, 1.775, 23.427], [5.75, 4.577, 16.2], [2.618, 7.023, 23.416], [0.689, 6.922, 19.397], [6.119, 7.026, 23.418], [4.368, 5.73, 23.047], [0.485, 7.343, 15.803], [4.366, 4.257, 21.658], [9.618, 9.83, 23.479], [9.621, 1.773, 23.427], [4.508, 1.437, 19.39], [8.5, 0.723, 16.968], [2.748, 9.644, 17.25], [2.617, 1.771, 23.429], [9.7, 9.59, 17.733], [6.117, 4.585, 23.473], [5.95, 4.231, 18.115], [6.075, 2.95, 19.884], [6.058, 8.286, 19.881], [2.617, 3.14, 21.953], [0.869, 6.982, 21.463], [4.37, 6.983, 21.463], [2.622, 9.828, 23.474], [6.102, 7.862, 15.25], [9.622, 7.024, 23.42], [1.197, 5.193, 18.639], [2.921, 0.267, 19.117], [0.869, 1.73, 21.471], [2.652, 3.839, 16.11], [2.104, 8.722, 15.544], [9.618, 3.143, 21.952], [4.467, 7.16, 19.28], [4.366, 1.732, 21.471], [6.122, 8.394, 21.944], [9.783, 8.968, 15.778], [4.372, 0.478, 23.054], [4.374, 9.51, 21.66], [7.812, 3.412, 18.084], [7.918, 1.749, 19.294], [0.87, 4.258, 21.661], [4.937, 6.575, 13.232], [0.657, 10.022, 13.733], [4.239, 6.303, 15.604], [4.586, 2.521, 15.282], [4.104, 8.489, 12.01], [9.569, 9.931, 12.082], [4.1, 0.276, 16.42], [0.739, 5.171, 12.538], [6.292, 4.43, 12.616], [10.386, 7.437, 13.784], [4.446, 2.764, 17.858], [6.294, 9.67, 16.558], [0.798, 3.537, 14.631], [7.262, 2.265, 12.327], [2.069, 7.606, 12.345], [1.864, 6.155, 14.63], [7.458, 6.773, 13.491], [10.239, 5.551, 16.333], [0.756, 8.032, 17.742], [9.267, 5.882, 18.964]]}, "run_times": ["melt and quench of 2 cells with the learned potential PET-MAD, 64 runs (164 atoms): 2,375 to 5,383 s each on 4 vCPUs (AMD EPYC, Intel Xeon).", "r²SCAN relaxation, 128 runs (164 atoms): 133 to 978 s each on 16 vCPUs (AMD EPYC, Intel Xeon).", "HSE06 single point, 4 runs (164 atoms): 462 to 799 s each on 16 vCPUs (AMD EPYC, Intel Xeon)."]}